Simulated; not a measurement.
{"formula": "Pb2BrCl3", "space_group": "P3m1", "property": "electric field gradients and quadrupole couplings", "method": {"name": "r²SCAN+rVV10", "program": "dft", "known_error": "In our tests on 74 crystals, 83 quadrupole couplings of various elements lay typically 10% from the measured ones, and within 25% four times in five, though small ones can be far off."}, "notes": ["The gradients are for atoms at rest. Vzz is the tensor's principal value of largest size. A coupling is the size of eQVzz/h, for the isotope's tabulated quadrupole moment Q (Stone, IAEA, INDC(NDS)-0833, 2021). A site's number counts its element's sites in the structure's order.", "Spin–orbit coupling is left out, which can move the gradients at and beside Pb. In our tests it moved some heavy elements' by next to nothing, and Bi's in Bi₂Se₃ by over half.", "We haven't compared a gradient at Pb1, Pb2, Pb3 and Pb4 with measurement, so the known error doesn't cover it.", "The remaining notes are on the crystal's structure and ground state.", "Without spin–orbit coupling, the gap in r²SCAN+rVV10 of a halide of Tl or Pb is typically about 10% too narrow.", "With spin–orbit coupling a gap in r²SCAN+rVV10 is usually too narrow, so it needn't be nearer the real one than the gap without."], "caution": "The crystal's structure or ground state is in some doubt; see the notes after the results.", "structure": {"cell": {"a": 4.373, "c": 22.906}, "sites": [["Pb", "1a", 0, 0, 0], ["Pb", "1a", 0, 0, 0.2429], ["Pb", "1b", "1/3", "2/3", 0.4805], ["Pb", "1b", "1/3", "2/3", 0.7235], ["Br", "1a", 0, 0, 0.7975], ["Br", "1c", "2/3", "1/3", 0.9263], ["Cl", "1a", 0, 0, 0.5442], ["Cl", "1b", "1/3", "2/3", 0.0634], ["Cl", "1b", "1/3", "2/3", 0.3063], ["Cl", "1c", "2/3", "1/3", 0.1796], ["Cl", "1c", "2/3", "1/3", 0.4179], ["Cl", "1c", "2/3", "1/3", 0.6604]], "relaxed_in": "r²SCAN+rVV10", "starting_structure": "a calculated one from the Open Quantum Materials Database"}, "values": {"sites": {"Pb1": {"Vzz_1e21_V_per_m2": 7.82, "asymmetry": 0.0}, "Pb2": {"Vzz_1e21_V_per_m2": 11.7, "asymmetry": 0.0}, "Pb3": {"Vzz_1e21_V_per_m2": 12.0, "asymmetry": 0.0}, "Pb4": {"Vzz_1e21_V_per_m2": 7.8, "asymmetry": 0.0}, "Br1": {"Vzz_1e21_V_per_m2": -1.6, "asymmetry": 0.0, "isotope": "79Br", "quadrupole_coupling_size_MHz": 12.0, "highest_NQR_line_MHz": 5.99}, "Br2": {"Vzz_1e21_V_per_m2": -1.9, "asymmetry": 0.0, "isotope": "79Br", "quadrupole_coupling_size_MHz": 14.1, "highest_NQR_line_MHz": 7.07}, "Cl1": {"Vzz_1e21_V_per_m2": -2.57, "asymmetry": 0.0, "Vzz_axis": "along c", "isotope": "35Cl", "quadrupole_coupling_size_MHz": 5.08, "highest_NQR_line_MHz": 2.54}, "Cl2": {"Vzz_1e21_V_per_m2": -2.35, "asymmetry": 0.0, "Vzz_axis": "along c", "isotope": "35Cl", "quadrupole_coupling_size_MHz": 4.64, "highest_NQR_line_MHz": 2.32}, "Cl3": {"Vzz_1e21_V_per_m2": -2.16, "asymmetry": 0.0, "Vzz_axis": "along c", "isotope": "35Cl", "quadrupole_coupling_size_MHz": 4.26, "highest_NQR_line_MHz": 2.13}, "Cl4": {"Vzz_1e21_V_per_m2": -2.66, "asymmetry": 0.0, "Vzz_axis": "along c", "isotope": "35Cl", "quadrupole_coupling_size_MHz": 5.25, "highest_NQR_line_MHz": 2.62}, "Cl5": {"Vzz_1e21_V_per_m2": -2.69, "asymmetry": 0.0, "Vzz_axis": "along c", "isotope": "35Cl", "quadrupole_coupling_size_MHz": 5.31, "highest_NQR_line_MHz": 2.66}, "Cl6": {"Vzz_1e21_V_per_m2": -2.43, "asymmetry": 0.0, "Vzz_axis": "along c", "isotope": "35Cl", "quadrupole_coupling_size_MHz": 4.8, "highest_NQR_line_MHz": 2.4}}}, "ground_state": {"method": "r²SCAN+rVV10", "program": "dft", "energy_above_hull_meV_per_atom": 91, "magnetic_order": "none"}, "notes_on_the_results": {"notes": ["By Löwdin's projections, Cl1's p orbital along the axis of Vzz holds 1.86 electrons, and the two across it 1.80 each on average; Cl4's p orbital along the axis of Vzz holds 1.86 electrons, and the two across it 1.80 each on average; Cl5's p orbital along the axis of Vzz holds 1.86 electrons, and the two across it 1.80 each on average. These counts move charge from anions to cations, so they compare only between sites with like neighbours, and to about 0.03 electron. In our tests an imbalance of under 0.2 electron followed the gradient poorly.", "The remaining notes are on the crystal's structure and ground state.", "The crystal's relaxation moved far from the starting structure.", "Another structure of this formula, one from Alexandria in space group C2/m, lies 10 meV per atom below the crystal."]}, "run_times": {"this_property": ["r²SCAN+rVV10 single point with electric field gradients (12 atoms, 144 k-points): 42 s on 4 vCPUs (Intel Xeon).", "r²SCAN+rVV10 single point (12 atoms, 144 k-points): 50 s on 4 vCPUs (Intel Xeon).", "Together these used 6.1 vCPU-minutes."]}}